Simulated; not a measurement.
{"formula": "Sc2GaAl2", "space_group": "P4/mbm", "property": "plasma frequency and Fermi velocity", "method": {"name": "r²SCAN", "program": "The DFT code and BoltzTraP2 26.3.1", "known_error": "In our tests on 28 metals, its plasma frequencies missed the measured ones by 13% in the median and were mostly too high, most of all in the magnets Fe and FeSn, at 1.7 and 2.6 times the measured."}, "notes": ["BoltzTraP2 interpolated the bands from 704 irreducible k-points. The sums over the Fermi surface are at 300 K, without spin–orbit coupling. The plasma frequency is Drude's, unscreened. All electrons are taken to have one mean free path λ, which isn't calculated. Correlations that make electrons heavier are left out."], "values": {"plasma_frequency_eV": 3.5, "rms_fermi_velocity_1e5_m_per_s": 4.21, "resistivity_times_mean_free_path_1e-16_ohm_m2": 18.2, "lowest_plasma_frequency_eV": 3.49, "highest_plasma_frequency_eV": 3.51, "resistivity_times_mean_free_path_along_best_axis_1e-16_ohm_m2": 17.3, "resistivity_times_mean_free_path_along_worst_axis_1e-16_ohm_m2": 18.7}, "structure": {"cell": {"a": 6.641, "c": 4.338}, "sites": [["Sc", "4g", 0.1662, 0.6662, 0], ["Ga", "2b", 0, 0, 0.5], ["Al", "4h", 0.3643, 0.8643, 0.5]], "relaxed_in": "r²SCAN", "starting_structure": "a calculated one from the Alexandria database"}, "ground_state": {"method": "r²SCAN", "program": "dft", "energy_above_hull_meV_per_atom": 109, "magnetic_order": "none"}, "notes_on_the_results": {"notes": ["The plasma frequency is 3.49 eV in the ab plane and 3.51 along c, with a root mean square of 3.50. On their own k-mesh, these sums have 0.51 states per eV and atom at the Fermi level.", "The resistivity times λ is 18.7 × 10⁻¹⁶ Ω m² in the ab plane and 17.3 along c, with a harmonic mean of 18.2.", "The remaining notes are on the crystal's structure and ground state.", "Another structure of this formula, one from Alexandria in space group Amm2, lies 71 meV per atom below the crystal."]}, "run_times": {"this_property": ["r²SCAN single point with band energies (10 atoms, 216 k-points, bands at 54 k-points): 19 s on 4 vCPUs (Intel Xeon).", "r²SCAN single point with band energies, 6 runs (10 atoms, 216 k-points): from 10 s (bands at 120 k-points) to 14 s (bands at 704 k-points) on 16 vCPUs (Intel Xeon), summing to 70 s.", "BoltzTraP2, band interpolation and Boltzmann transport, 4 runs (10 atoms, 6 bands): from 4 s (120 irreducible k-points) to 9 s (704 irreducible k-points) on 4 vCPUs (AMD EPYC), summing to 23 s.", "Together these used 21 vCPU-minutes."]}}